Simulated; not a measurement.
{"formula": "Tl4CdI6", "space_group": "P4/mnc", "property": "refractive index and optical absorption", "method": {"name": "r²SCAN+rVV10 by independent particles, moved to HSE06's gap, without excitons, local fields, phonons or spin–orbit coupling", "program": "dft", "known_error": "In our tests on 54 crystals with direct gaps over 1.2 eV, it missed the refractive index measured below the gap by 3% on average, while Abbe numbers were about a quarter too high, and absorption near the edge was often only half the measured."}, "notes": ["If p, d or f levels of Tl and I form a band edge, spin–orbit coupling mixes them, which can brighten a weak or forbidden transition, though not one that parity forbids.", "The onsets share the error of HSE06's gap. In our tests on ten halides of Tl or Pb, HSE06 without spin–orbit coupling missed the measured gap by 0.3 eV on average, either way.", "In our tests on five halides of Tl or Pb, HSE06's gap with the coupling was 0.4 to 1.0 eV narrower than the measured one.", "The remaining notes are on the crystal's structure and ground state.", "Without spin–orbit coupling, the gap in r²SCAN+rVV10 of a halide of Tl or Pb is typically about 10% too narrow.", "With spin–orbit coupling a gap in r²SCAN+rVV10 is usually too narrow, so it needn't be nearer the real one than the gap without."], "caution": "Some of these results are doubtful; see the notes after them.", "structure": {"cell": {"a": 9.102, "c": 9.706}, "sites": [["Tl", "8g", 0.1457, 0.6457, 0.25], ["Cd", "2a", 0, 0, 0], ["I", "4e", 0, 0, 0.2933], ["I", "8h", 0.1417, 0.3122, 0]], "relaxed_in": "r²SCAN+rVV10", "starting_structure": "a measured one from the Crystallography Open Database"}, "values": {"refractive_index_at_long_wavelengths": 2.5, "electronic_permittivity": 6.24, "refractive_index_at_589_nm": 2.7, "refractive_index_at_589_nm_by_polarisation": {"across c": 2.69, "along c": 2.72}, "birefringence_at_long_wavelengths": 0.021, "birefringence_at_589_nm": 0.027, "abbe_number": null, "onset_of_direct_absorption_at_1_per_μm_eV": 3.15, "onset_above_band_gap_eV": 0.54, "onset_of_direct_absorption_at_10_per_μm_eV": 3.5, "direct_absorption_at_589_nm_per_μm": 0, "efficiency_of_an_ideal_solar_cell_0.5_μm_thick_by_direct_absorption_percent": 2.8}, "measured": ["The measured optical gap is 2.8 eV, at an unstated temperature, taken here to be of the form with space group P4/mnc (Wang et al., Crystal Growth & Design, 2014).", "A measured optical gap includes the effect of vibrations, which usually narrow it, by as much as 1 eV in the widest gaps. The exciton's binding lowers it too, and only some calculations include that. It can lie above a calculated one where the gap is indirect or forbidden, or where it is read from a Tauc plot, which depends on the kind of transition that is assumed."], "ground_state": {"method": "r²SCAN+rVV10", "program": "dft", "energy_above_hull_meV_per_atom": 0, "magnetic_order": "none"}, "notes_on_the_results": {"notes": ["Every transition is moved up by 0.28 eV, which makes the least direct gap 2.61 eV, as in HSE06. That is also its band gap.", "The transition across r²SCAN+rVV10's least direct gap, at Γ, is forbidden or nearly so: its Kane energy 2|p|²/m is under 0.01 eV. The first transition at that point whose mean Kane energy is 1 eV or more lies 0.49 eV higher.", "Direct absorption that is under 1 per μm, but can still matter in a thick piece, begins at the least direct gap of 2.61 eV.", "The polarisations' onsets lie close together: their spread, from where one reaches 1 per μm to where all do, is 0.06 eV.", "Up to 10 eV, the mean ε₂, smoothed by 0.1 eV, has peaks of 12 at 4.8 eV and 4.0 at 8.9 eV.", "The mean index rises by 0.1808 from 656 to 486 nm, for an Abbe number of 9.4, which doesn't count, since the crystal absorbs at or near those wavelengths.", "Sunlight (AM1.5G) offers 5.0 mA/cm² above the band gap of 2.61 eV, of which a film 500 nm thick on a mirror, with no reflection at its front, absorbs 1.3. With only the radiative loss of a perfect absorber with that gap, a film's efficiency would be 2.8%.", "Spin–orbit coupling, which is left out, narrows the least direct gap by 0.38 eV, and may move the onsets by as much. A solar cell's efficiency could be far from this one.", "The remaining notes are on the crystal's structure and ground state.", "The ground state's band edges weren't searched for again with spin–orbit coupling, so its gap with that may be too wide."]}, "run_times": {"this_property": ["HSE06 single point with band energies (22 atoms, 3×3×3 k-mesh, bands at 5 k-points): 2.1 min on 32 vCPUs (Intel Xeon).", "r²SCAN+rVV10 single point with independent-particle optics (22 atoms, 3×3×3 k-mesh, 136 empty bands, k·p interpolation between the k-points): 6.5 min on 16 vCPUs (AMD EPYC).", "r²SCAN+rVV10 single point with independent-particle optics (22 atoms, 3×3×3 k-mesh, 1 k-point for the optics, 46 empty bands): 41 s on 4 vCPUs (AMD EPYC).", "Together these used 2.9 vCPU-hours."]}}